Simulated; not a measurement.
{"formula": "TaPtGa", "space_group": "F-43m", "property": "point defect", "of": {"defect": "Pt vacancy"}, "method": {"name": "HSE06 supercell at one k-point, with the atoms held where r²SCAN left them after a search in PBEsol, and corrected for its size", "program": "VASP 6.6.1, with our DFT code for the band gap and the permittivities, our DFT code for the step to the valence-band top, and pydefect 0.10.1 for the correction", "known_error": "This sort of defect wasn't checked systematically, but donors' levels deeper than 0.1 eV were 0.3 eV from measured ones on average, and anion vacancies' 0.5 eV. Any check of this hybrid's levels against measurement, here or in the notes, used r²SCAN's step from the supercell's highest filled level to the valence-band top. None was repeated with the hybrid's own step, which is used here. That step is calculated in our DFT code, and is taken to be the same in VASP."}, "notes": ["Each charge's spin was chosen at a k-point that splits degenerate levels, and in PBEsol unless another came close there, so a higher one may be the true one.", "The remaining notes are on the crystal's structure and ground state.", "In an intermetallic compound, boride, carbide or silicide of a transition metal, the gap in r²SCAN can be too wide as well as too narrow.", "With spin–orbit coupling a gap in r²SCAN is usually too narrow, so it needn't be nearer the real one than the gap without."], "caution": "Some of these results are doubtful; see the notes after them.", "values": {"host_band_gap_eV": 1.63, "stable_charges": [0], "further_charges_may_be_stable": true, "transition_levels": []}, "structure": {"cell": {"a": 6.018}, "sites": [["Ta", "4a", 0, 0, 0], ["Pt", "4c", 0.25, 0.25, 0.25], ["Ga", "4b", 0.5, 0.5, 0.5]], "relaxed_in": "r²SCAN", "starting_structure": "a calculated one from the Open Quantum Materials Database"}, "ground_state": {"method": "r²SCAN", "program": "our DFT code", "energy_above_hull_meV_per_atom": 0, "magnetic_order": "none"}, "notes_on_the_results": {"notes": ["Charges from +2 to −4 were calculated, in a supercell of 48 atoms whose images lie 10.4 Å apart. There, at one mean-value k-point, away from Γ, VASP relaxed 15 defect structures with PBEsol, and then, with r²SCAN, the best at each charge that the defect held. A relaxation stops, often at its first step in the second functional, once it is predicted to gain under 4 meV more in the first or 8 meV in the second, and that gain is counted. One that runs out of steps may have up to 50 meV left. The size correction (after Kumagai and Oba) uses a static permittivity of 24.", "VASP then ran HSE06 on five of the defect's structures and on the perfect cell, with the atoms held. Those are the states that were stable in r²SCAN or might become so, and the hybrid hasn't tested any other charge. The valence-band top is the perfect cell's highest level, moved by HSE06's own step from its k-point to the true top, and the gap of 1.6 eV is HSE06's by our DFT code. These values leave out spin–orbit coupling, which narrows the ground state's gap by 0.16 eV. The step from the perfect cell's highest filled level to the valence-band top is 0.08 eV, by two HSE06 runs in our DFT code on r²SCAN's structures: the perfect supercell at its one k-point, and the crystal's own cell on a k-mesh. Having only one k-point shifts that level, usually downwards through the exact exchange, and counting the step from it cancels that error.", "A charge of −1, −2, −3 or −4 isn't counted, since its last carriers may belong to the host, and stay near the defect only in so small a cell. But it may be a real state of the defect.", "As the Fermi level rises through the gap, the defect's charge seems to go from 0 to −1, then −2, then −3, then −4. (0/−1) isn't settled, and came out 1.20 eV above the valence-band top and 0.43 eV below the conduction-band bottom. (−1/−2) isn't settled, and came out 1.23 eV above the valence-band top and 0.40 eV below the conduction-band bottom. (−2/−3) isn't settled, and came out 1.31 eV above the valence-band top and 0.32 eV below the conduction-band bottom. (−3/−4) isn't settled, and came out 1.42 eV above the valence-band top and 0.21 eV below the conduction-band bottom. No positive state was found to be stable in the gap.", "Counting from the valence-band top, the study from r²SCAN's energies, in the same gap, has (0/−2) at 1.26 eV; (−2/−4) at 1.45 eV. Not all of that study's levels are settled.", "At a charge of 0, its 4 nearest Ta (at first 2.61 Å away) move about 0.2 Å inwards, and its 4 nearest Ga (at first 2.61 Å away) move about 0.1 Å inwards. At a charge of −1, with one unpaired electron and 52% of the atoms' spin on four Ta, its 4 nearest Ta (at first 2.61 Å away) move about 0.25 Å inwards, and its 4 nearest Ga (at first 2.61 Å away) move about 0.1 Å inwards. At a charge of −2, with two unpaired electrons and 55% of the atoms' spin on four Ta, its 4 nearest Ta (at first 2.61 Å away) move about 0.3 Å inwards, and its 4 nearest Ga (at first 2.61 Å away) move about 0.1 Å inwards. At a charge of −3, with one unpaired electron and 55% of the atoms' spin on four Ta, its 4 nearest Ta (at first 2.61 Å away) move about 0.35 Å inwards, and its 4 nearest Ga (at first 2.61 Å away) move about 0.1 Å inwards. At a charge of −4, its 4 nearest Ta (at first 2.61 Å away) move about 0.4 Å inwards, and its 4 nearest Ga (at first 2.61 Å away) move about 0.1 Å inwards.", "This method has missed carriers that trap themselves on low-spin Co in its oxides, so it may miss one on Pt here, and a level near a band edge may in truth be deeper. That near the conduction-band bottom, and at so high a charge, (−3/−4) may not lie in the gap at all, given the error of the correction for the cell's size."]}, "run_times": {"this_property": ["Our DFT code, r²SCAN single point (3 atoms, 6×6×6 k-mesh): 5 s on 4 vCPUs (Intel Xeon).", "Our DFT code, HSE06 single point with band energies (3 atoms, 7×7×7 k-mesh, bands at 3 k-points): 15 s on 16 vCPUs (AMD EPYC).", "Our DFT code, r²SCAN single point with band energies (3 atoms, 7×7×7 k-mesh, bands at 4 k-points): 6 s on 4 vCPUs (Intel Xeon).", "Our DFT code, r²SCAN DFPT Γ-point phonons, permittivity and Born charges with their ground state (3 atoms, 432 k-points, 1,024-point k-mesh for the density and further k-points of its own for the field's response): 24 s on 4 vCPUs (AMD EPYC).", "pydefect, finite-size charge corrections, 22 runs: 1 to 3 s each on 4 vCPUs, summing to 44 s.", "Our DFT code, HSE06 single point of the perfect supercell for the step to the valence-band top (48 atoms, 1 k-point): 58 s on 16 vCPUs (Intel Xeon).", "Our DFT code, HSE06 single point with band edges for the step to the valence-band top (3 atoms, 392 k-points): 21 s on 16 vCPUs (Intel Xeon).", "Its runs, timed or not, include those on the perfect crystal, and the semilocal search for the defect's structures."]}}